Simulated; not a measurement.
{"formula": "Ba3CaSb2", "space_group": "Immm", "property": "Bader charges", "method": {"name": "r²SCAN+rVV10, with Bader's analysis of the density", "program": "our DFT code", "known_error": "In our tests on over 100 crystals, our DFT code's and VASP's mean charges of an element differed by 0.01 e in the median, and by about 0.3 e at most, in perchlorates, where our DFT code's match a calculation with all the electrons."}, "notes": ["Sites are numbered by element in the order of the structure's list, and are given only where an element's atoms differ by 0.05 e or more.", "A Bader charge is not an oxidation state: in a salt it's usually smaller, and in an alloy it also counts how the atoms share the space.", "Our own script averages the atoms' charges, and gives any maximum of the density on a bond between two like atoms of a non-metal or metalloid to those atoms.", "Electrons between the atoms, as in an electride, count as an atom's unless the density has a maximum there.", "The values leave out spin–orbit coupling."], "structure": {"cell": {"a": 5.074, "b": 5.211, "c": 18.272}, "sites": [["Ba", "2a", 0, 0, 0], ["Ba", "4j", 0.5, 0, 0.1767], ["Ca", "2c", 0.5, 0.5, 0], ["Sb", "4j", 0.5, 0, 0.3693]], "relaxed_in": "r²SCAN+rVV10", "starting_structure": "a calculated one from the Alexandria database"}, "values": {"mean_charges_e": {"Ba": 1.02, "Ca": 0.92, "Sb": -1.99}, "charges_of_unlike_sites_e": {"Ba1": 0.63, "Ba2": 1.22}, "mean_basin_volumes_Å3": {"Ba": 34.2, "Ca": 23.1, "Sb": 58.0}}, "ground_state": {"method": "r²SCAN+rVV10", "program": "our DFT code", "energy_above_hull_meV_per_atom": 53, "magnetic_order": "none"}, "run_times": {"this_property": ["Our DFT code, r²SCAN+rVV10 single point with Bader charges (6 atoms, 392 k-points): 51 s on 4 vCPUs (Intel Xeon)."]}}